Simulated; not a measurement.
{"material": "amorphous In₃₉Sn₃₉Zn₂₂ oxide", "nominal_atomic_percent": {"In": 15.09, "O": 61.32, "Sn": 15.09, "Zn": 8.51}, "how_its_cells_were_made": "The learned potential PET-MAD-S 1.6 cooled 6 melts of about 100 atoms (starting temperature 3400 to 3900 K) at 74 to 85 K/ps, with its pressure corrected to DFT's, to 45% of their starting temperature, and then to 300 K in a few ps. VASP, in r²SCAN+rVV10 without spin, then relaxed each glass's atoms and volume at 0 K. Springs kept the hot anions from pairing. So fast a quench leaves more disorder than a real glass has, and the composition may really crystallise or unmix.", "cells": 6, "density": {"method": "The volume that VASP's r²SCAN+rVV10 gave after the learned potential's quench.", "known_error": "It was 4% from the measured density (root mean square) in 45 oxide glasses and dense films.", "g_per_cm3": 6.58}, "thermal_conductivity": {"method": "Calculated by the harmonic theory of Allen and Feldman, in r²SCAN+rVV10 without spin, by our plane-wave PAW DFT code. That relaxed each cell's atoms again at its volume, to 0.003 eV/Å, and found its force constants by perturbation theory, at 500 eV and Γ. They were interpolated to 4×4×4 wavevectors, with the long-ranged forces of the Born charges. A mode's diffusivity sums its couplings to the others by the heat flux, and we gave that sum's delta function a Gaussian's standard deviation of 0.98 to 1.1 meV, which is four spacings of the lower half of the modes. The modes have Bose–Einstein statistics, and the structure is frozen at every temperature. Anharmonicity, the long free paths of sound waves, any electrons' heat and a film's interfaces are left out.", "known_error": "It usually reads low, and it failed its check on films. For about 55 bulk oxide glasses at room temperature, it gave a median 0.8 of the measured value, and 0.65 to 1.1 for eight in ten. About a quarter of those were measured as diffusivities, which we multiplied by our own heat capacities. For 19 oxide and nitride films the median was 0.8 too, but that range was 0.5 to 1.6, and it predicted the changes between one laboratory's films no better than assuming none. In–Zn and In–Ga–Zn oxides read 0.45 to 0.75, and no oxide of Hf or Zr could be checked. Other temperatures are nearly unchecked, and the cold values can be much lower still, as Si₃N₄'s was at 100 K.", "numerical_tests": "In tests on three to fourteen oxide cells each, other k-points, a higher cutoff or HSE06 moved the value at 300 K by under 2%. Twice the atoms moved Al₂O₃'s by 2%, and SiO₂'s by −1 ± 8%. VASP's force constants, with our own sum, agreed within 3% in two cells.", "at_300_k_w_per_m_k": 0.807, "its_standard_error_over_the_cells": 0.008, "by_cell_at_300_k_w_per_m_k": {"1": 0.812, "2": 0.784, "3": 0.832, "4": 0.811, "5": 0.781, "6": 0.82}, "thermal_diffusivity_at_300_k_mm2_per_s": 0.319, "by_temperature_w_per_m_k": {"100 K": 0.452, "150 K": 0.594, "200 K": 0.692, "250 K": 0.76, "300 K": 0.807, "400 K": 0.863, "500 K": 0.894, "600 K": 0.912}}, "minimum_thermal_conductivity": {"method": "Cahill and Pohl's formula, for comparison, with the speeds of sound from Voigt's averages of VASP's r²SCAN+rVV10 elastic constants. For those a learned potential proposed how the ions follow a strain.", "known_error": "For about 75 oxides and nitrides, the value at 300 K was a median 1.0 times the measured one, and 0.7 to 1.6 for eight in ten. Such cells' Young's moduli average about a fifth under the measured ones, so the speeds are probably a tenth low.", "longitudinal_and_transverse_speeds_km_per_s": [5.18, 2.6], "at_300_k_w_per_m_k": 0.94, "at_high_temperature_w_per_m_k": 1.1}, "thermodynamics": {"method": "Our harmonic sums over the same r²SCAN+rVV10 modes of our DFT code, at constant volume.", "known_error": "They weren't checked against measurements. They leave out anharmonicity, expansion, the glass transition and the configurational entropy.", "heat_capacity_j_per_g_k": {"100 K": 0.17, "150 K": 0.248, "200 K": 0.308, "250 K": 0.352, "300 K": 0.384, "400 K": 0.424, "500 K": 0.446, "600 K": 0.459}, "vibrational_entropy_at_300_k_j_per_k_and_mole_of_atoms": 21.3, "zero_point_energy_mev_per_atom": 63.5}, "vibrations": {"method": "Our sums over the same harmonic r²SCAN+rVV10 modes and Allen–Feldman diffusivities of our DFT code, with the cells pooled. A participation ratio is 1 where all atoms share a mode's energy equally.", "known_error": "They weren't checked against measurements. In four cells of various glasses, VASP's wavenumbers agreed within about 5 cm⁻¹ (root mean square). So small a cell describes the lowest band poorly, and overstates a localised mode's participation ratio.", "columns": ["per cent of the modes", "their mean diffusivity in mm²/s", "per cent of the conductivity at 300 K", "their mean participation ratio at Γ", "per cent of the infrared intensity at Γ, by the Born charges of every cell"], "by_wavenumber_per_cm": {"0 to 50": [1.6, 0.931, 6.1, 0.19, 0.2], "50 to 100": [8.8, 0.488, 17.0, 0.28, 1.1], "100 to 150": [11.9, 0.42, 19.5, 0.31, 2.2], "150 to 200": [9.9, 0.387, 14.6, 0.37, 4.3], "200 to 250": [9.2, 0.294, 9.8, 0.38, 5.5], "250 to 300": [7.6, 0.198, 5.2, 0.35, 7.9], "300 to 350": [5.8, 0.2, 3.8, 0.27, 11.7], "350 to 400": [6.3, 0.228, 4.4, 0.26, 13.4], "400 to 450": [6.3, 0.251, 4.5, 0.26, 14.1], "450 to 500": [6.6, 0.264, 4.6, 0.26, 13.6], "500 to 550": [6.5, 0.254, 4.0, 0.27, 9.0], "550 to 600": [6.0, 0.229, 3.0, 0.25, 6.4], "600 to 650": [5.4, 0.188, 2.0, 0.2, 4.4], "650 to 700": [4.3, 0.124, 1.0, 0.13, 3.2], "700 to 750": [3.0, 0.069, 0.3, 0.07, 2.2], "750 to 800": [0.8, 0.023, 0.0, 0.03, 0.8], "800 to 850": [0.1, 0.002, 0.0, 0.02, 0.0]}}, "dielectric_response": {"method": "Perturbation theory in r²SCAN+rVV10 by our DFT code, on a shifted 2×2×2 mesh, with the ions' part from the harmonic modes at Γ. One soft mode can dominate that part in a cell, so these are medians over every cell.", "known_error": "These weren't themselves checked against measurements. In 356 oxide cells both constants were a median 2% above those of a method in VASP, whose static constant erred by about 25% against measured oxides. That one was 1.6 to 1.8 times too high for five of nine films with much La or Zr, and only 0.4 to 0.6 of the four highest measured constants, those of Nb₂O₅, SrTa₂O₆, LaLuO₃ and a bismuth borate.", "electronic_dielectric_constant": 4.37, "static_dielectric_constant": 14.7, "mean_born_charges_e": {"In": 3.31, "O": -2.11, "Sn": 4.01, "Zn": 2.19}}, "run_times": ["r²SCAN+rVV10 relaxation, perturbation theory with a field and Allen–Feldman sums in our DFT code, 6 runs (96 to 103 atoms): 598 to 749 s each on 16 vCPUs (AMD EPYC)."]}